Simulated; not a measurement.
{"formula": "Na4Mg3H10", "space_group": "I4/mmm", "property": "band gap", "method": {"name": "HSE06, without phonons or spin–orbit coupling, but for the values that name the coupling", "program": "dft", "known_error": "In our tests on crystals other than halides to which it gave 4 to 6 eV, HSE06 missed 14 measured band gaps by 0.4 eV on average, nearly always too narrow, and 28 edges of absorption by as much, either way."}, "notes": ["HSE06's band edges were sought on its k-mesh, at points where the ground state's bands lie at or near their edges, and where its own levels pointed to a narrower gap. So a place that symmetry doesn't fix is usually taken from those bands, and is only rough.", "Coordinates of k are in the reciprocal axes of the conventional cell."], "values": {"band_gap_eV": 4.02, "gap_type": "indirect", "valence_top_at": "Γ", "conduction_bottom_at": "zone-boundary point k = (0.5, 0.5, 0)", "least_direct_gap_eV": 4.25, "least_direct_gap_at": "near k = (0.49, 0, 0.01)", "band_gap_with_spin_orbit_eV": 4.02}, "structure": {"cell": {"a": 3.81, "c": 27.282}, "sites": [["Na", "4e", 0, 0, 0.2951], ["Na", "4e", 0, 0, 0.4303], ["Mg", "2a", 0, 0, 0], ["Mg", "4e", 0, 0, 0.1413], ["H", "4c", 0, 0.5, 0], ["H", "4e", 0, 0, 0.0704], ["H", "4e", 0, 0, 0.2129], ["H", "8g", 0, 0.5, 0.1402]], "relaxed_in": "r²SCAN", "starting_structure": "a calculated one from the Alexandria database"}, "ground_state": {"method": "r²SCAN", "program": "dft", "energy_above_hull_meV_per_atom": 17, "band_gap_eV": 3.63, "magnetic_order": "none"}, "notes_on_the_results": {"notes": ["Spin–orbit coupling doesn't change the gap in r²SCAN on this structure, and so is taken not to change HSE06's."]}, "run_times": {"this_property": ["HSE06 single point with band energies (17 atoms, 25 k-points, bands at 7 k-points): 8 s on 16 vCPUs (Intel Xeon).", "r²SCAN+SOC single point with band energies (17 atoms, 49 k-points, with a search for the band edges over many further k-points): 7 s on 16 vCPUs (AMD EPYC).", "Together these used 4.0 vCPU-minutes.", "Of these, the runs added for a study of the band edges with spin–orbit coupling (methods run: r²SCAN+SOC) used 1.9 vCPU-minutes.", "A calculation may also rest on runs that weren't added for it."]}}